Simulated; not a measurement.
{"title": "the first reaction of I• near the Ge–Ge back bond of (*Ge)GeI₃, on Ge(111), with one H on each top Ge atom", "sort": "an etchant's first reaction at a bond", "process": "chemical etching, by neutral molecules or atoms in a vacuum, with no ions, light or solvent", "equation": "the surface + I(g) → I (on its neighbour Ge46), with the surface's Ge46–Ge72 (the named bond) parted, which frees GeI₃", "notation": "A star marks an atom that is bound to the rest of the solid, a dot a dangling bond, and (g) one molecule or atom in the gas.", "surface": "Ge(111), with one H on each top Ge atom. In place of one H, a further Ge atom with I, I and I was bound to the surface.", "molecules": ["I, iodine atom"], "method": {"slab": "The slab was cut from the bulk crystal, with 3 bilayers and an H-capped back. The lowest bilayer and its H are held. For this record DFT relaxed all but the 27 held atoms of the slab's 75 (Ge₅₅H₁₇I₃), in a periodic cell of 12.00 by 12.00 Å at 120° (1.25 nm²) that is 30 Å high.", "dft": "Plane-wave PAW DFT, with a cutoff of 510 eV (around which the plane waves fade out), a 2×2 mesh of k-points shifted from Γ by 0.5 and 0.5 of a step, Gaussian smearing of 0.01 eV and a dipole correction. Each gas is one molecule in a box, at the same cutoff. Structures were converged on r²SCAN+rVV10's own forces, to 0.03 eV/Å unless a doubt says otherwise, by our optimiser, in which a learned potential only chooses the next point. Each energy is then a single point with a search for lower electronic states, magnetic ones included. The values in HSE06-D3(BJ), rev-vdW-DF2 and RPBE are such single points on r²SCAN+rVV10's structures, and not those methods' own minima or saddles. RPBE has no dispersion term, so can put a state that dispersion binds, as it does a large adsorbed molecule, far too high.", "search": "Paths were searched with the potential PET-MAD (PET-MAD-S 1.6, learned from r²SCAN without spin), with D3(BJ) added. From 2 choices of reacting atoms it relaxed 108 poses with the bonds half made, tried to climb from 16 of them to saddles, and drove the bonds from 26 other starts, and found 4 paths, repeats included. The choices were of these sorts: at the reacting atom; at its neighbour. 3 of the lowest paths were then tried in DFT. The record gives one that runs downhill from the gas if there is one, and otherwise the lowest, preferring those without side reactions. Each saddle has a negative curvature in DFT, and was followed down on both sides. A lower path, or another reaction altogether, may exist. Any barrier between the gas and the path's start wasn't searched for in DFT. Beside those counts, a second search from 29 new starts, with another learned potential, offered DFT two further paths. The path that is given came from it. Paths that begin after some other reaction were refused.", "clusters": "A value “on a cluster” is the slab's in HSE06-D3(BJ), plus the named method's less HSE06-D3(BJ)'s on H13Ge6I4, which is cut from each structure around the reacting atoms, with H on its 12 cut bonds. A gas is its own cluster. Those runs are the DFT code's, all-electron and scalar-relativistic, with the functionals in x2c-TZVPPall with added diffuse functions, and with no counterpoise correction. Whatever the cluster leaves out, such as most of a molecule's binding by dispersion, stays the hybrid's. As a test of the cut, the change from r²SCAN+rVV10 to HSE06-D3(BJ) in the reaction energy differs by 0.02 eV between cluster and slab, or 1% of that value.", "zero_point_terms": "They are harmonic, from the vibrations of 9 atoms at and around the reacting bonds, with all the others held.", "warnings": "The optimiser's points go through the program's interface for dynamics, which can warn of a trajectory's energy whenever the search jumps to an unrelated structure. A real change of electronic state at a given structure shows against its single point, and is then listed as a doubt."}, "known_errors": ["For five abstractions of H from silanes and germane by H or Br atoms in the gas, whose measured activation energies are 0.03 to 0.22 eV, r²SCAN+rVV10 and HSE06-D3(BJ) gave no barrier, and CCSD(T) on r²SCAN+rVV10's paths was 67% too low, so all missed our mark. The highest step of one atom's removal didn't predict the measured activation energies of eight whole etches of Si and SiO₂, and missed our mark. Three of those, all by halogens or their atoms, had a stage for which no path to a stable product was found, and the other five were off by 0.8 eV on average (about 80%).", "In a random 44 steps with a whole barrier, a harder search from another seed moved that by a mean 0.04 eV (3%), and lowered no highest saddle by over 0.05 eV, but in two it found only a barrier 0.3 or 0.5 eV (5 or 48%) higher. Of eight with a partial or stray path, it lowered one by 1.05 eV (75% of those barriers' mean). Of 11 with no barrier, it gave a saddle in one. ", "Energies are electronic ones, extrapolated to no smearing, with no zero-point, thermal or entropy terms and no spin–orbit coupling. They hold for this slab and coverage, and the slab's size wasn't varied for this case.", "Only this bond was searched, so the etchant may react more easily at another. "], "doubts": ["Semilocal DFT spreads an unpaired electron too widely, which usually lowers a radical's barriers, and can remove them.", "Spin–orbit coupling is left out. It lowers a free halogen atom more than a bound one, so energies from the gas are too low, slightly for Cl and most for I.", "Some of these results are doubtful; see the notes after them."], "reacting_bonds": {"mechanism_searched": "A search for the cleavage of just this bond found no path from the whole etchant and surface. So this one asked only for the radical's binding to either of its atoms, and the equation tells what followed. A further try then did find a path for that cleavage, which has a record of its own.", "how_the_search_began": "at its neighbour", "bonds_to_form": ["Ge46–I76"]}, "outcome": "One saddle was found on the path. In the adsorbed complex I76 is partly bonded to H68, at 1.90 Å. That counts as adsorption, since Ge51–H68 only stretches from 1.54 to 1.73 Å.", "values": [{"quantity": "barrier"}, {"quantity": "saddle's energy from the gas"}, {"quantity": "reverse barrier"}, {"quantity": "adsorption energy", "definition": "The energy of the adsorbed complex less that of the reactants apart. It's negative where the gas binds, before it reacts. Only places near the reacting sites were searched.", "eV": {"r²SCAN+rVV10": -0.76, "HSE06-D3(BJ)": -0.82, "rev-vdW-DF2": -0.85, "RPBE": -0.42, "ωB97M-V on a cluster": null}, "agreement": "The slab's 3 methods with dispersion agree on the sign, and span 0.09 eV, or 12% of r²SCAN+rVV10's value. RPBE, without dispersion, has the same sign as r²SCAN+rVV10.", "zero_point_term_to_add_eV": {"r²SCAN+rVV10": -0.07}}, {"quantity": "reaction energy", "definition": "The energy of the path's end less that of the reactants apart. It's negative where the step releases energy. The product is the minimum in which this path ends, and may not be the lowest.", "eV": {"r²SCAN+rVV10": -1.15, "HSE06-D3(BJ)": -1.08, "rev-vdW-DF2": -1.28, "RPBE": -1.16, "ωB97M-V on a cluster": -0.87}, "agreement": "The slab's 3 methods with dispersion agree on the sign, and span 0.20 eV, or 17% of r²SCAN+rVV10's value. RPBE, without dispersion, has the same sign as r²SCAN+rVV10.", "zero_point_term_to_add_eV": {"r²SCAN+rVV10": 0.0}}], "notes": ["ωB97M-V on a cluster gave no energy for the adsorbed complex. Its cluster would reach round the periodic cell."], "states": {"about": "All of these are r²SCAN+rVV10's, unless a key names another method. An atom's number is its place in the cell, and a bonded neighbour is any atom within about 1.3 times the sum of the covalent radii, which at a saddle can be a mere contact. Energies count from the surface before the step, with any arriving gas far away. An imaginary wavenumber is from DFT's curvature along a direction that the optimiser's model gave, so its size is a lower limit. Stiff vibrations are the harmonic ones above 1300 cm⁻¹, of the atoms around the reacting bonds alone. Bader's charges are left out where their basins were doubtful, and on a slab with covalent bonds between like atoms, where their signs can mislead. Löwdin's are on another scale, and are too positive by the electrons that their orbitals miss, as their mean shows. Atoms' moments are Hirshfeld's. A slab's gap and edges are those of the whole thin slab at its k-points, surface states and underside included, so they aren't the material's own. Those points omit Γ, so they can overstate even the slab's gap, and serve only to compare states. The dipole is the whole cell's, and is positive where its positive end is on top.", "in_order": [{"state": "the surface before the step", "is": "a minimum", "stiff_vibrations_per_cm": [2027], "bonded_neighbours_Å": {"Ge46": "Ge39 2.45, Ge40 2.45, Ge37 2.46, Ge72 2.49"}, "loewdin_charges_e": {"Ge46": 0.03, "mean of all atoms": 0.03}, "gap_eV": {"r²SCAN+rVV10": 1.2, "HSE06-D3(BJ)": 1.6}, "band_edges_from_the_vacuum_eV": {"r²SCAN+rVV10": {"highest_filled": -5.19, "lowest_empty": -3.99}, "HSE06-D3(BJ)": {"highest_filled": -5.37, "lowest_empty": -3.77}}, "dipole_e_Å": -0.34}, {"state": "the arriving gas", "is": "an atom of I", "bonded_neighbours_Å": {"I76": "none"}, "loewdin_charges_e": {"I76": 0.01, "mean of all atoms": 0.01}, "moments_muB": {"molecule": 1.0, "I76": 1.0}}, {"state": "the adsorbed complex", "is": "a minimum off the path, the lowest that was found with the gas whole, which may lie at another site", "energy_eV": -0.76, "lengths_Å": {"I76–H68": 1.9, "I76–Ge51": 3.62}, "bonded_neighbours_Å": {"Ge51": "H68 1.73, Ge45 2.43, Ge41 2.43, Ge42 2.43", "H68": "Ge51 1.73, I76 1.90", "I76": "H68 1.90"}, "loewdin_charges_e": {"Ge51": 0.11, "H68": 0.0, "I76": -0.17, "mean of all atoms": 0.03}, "moments_muB": {"cell": 1.0, "I76": 0.44, "Ge51": 0.25}, "gap_eV": {"r²SCAN+rVV10": 0.25, "HSE06-D3(BJ)": 0.61}, "dipole_e_Å": -0.57, "other_bonds_since_the_reactants": "H68–I76 formed"}, {"state": "the path's start", "is": "a minimum", "energy_eV": -0.57, "lengths_Å": {"Ge46–I76": 5.85}, "other_bonds_since_the_reactants": "I73–I76 formed"}, {"state": "the saddle", "is": "a saddle", "energy_eV": 0.18, "lengths_Å": {"Ge46–I76": 3.39}, "imaginary_wavenumber_per_cm": 39, "stiff_vibrations_per_cm": [2050], "bonded_neighbours_Å": {"Ge46": "Ge37 2.45, Ge40 2.46, Ge39 2.50, Ge72 2.96", "I76": "I73 3.17"}, "loewdin_charges_e": {"Ge46": 0.14, "I76": -0.1, "mean of all atoms": 0.03}, "moments_muB": {"cell": 1.0, "I76": 0.49, "I73": 0.4}, "gap_eV": {"r²SCAN+rVV10": 0.12, "HSE06-D3(BJ)": 0.48}, "dipole_e_Å": -0.53, "other_bonds_since_the_reactants": "I73–I76 formed"}, {"state": "the path's end", "is": "a minimum", "energy_eV": -1.15, "lengths_Å": {"Ge46–I76": 2.61}, "stiff_vibrations_per_cm": [2044], "bonded_neighbours_Å": {"Ge46": "Ge40 2.44, Ge37 2.44, Ge39 2.44, I76 2.61", "I76": "Ge46 2.61"}, "loewdin_charges_e": {"Ge46": 0.13, "I76": -0.02, "mean of all atoms": 0.03}, "moments_muB": {"cell": 1.0, "Ge72": 0.28, "I74": 0.2, "I75": 0.2, "I73": 0.16}, "gap_eV": {"r²SCAN+rVV10": 0.32, "HSE06-D3(BJ)": 0.64}, "dipole_e_Å": -0.53, "other_bonds_since_the_reactants": "Ge46–Ge72 parted"}]}, "structures": {"about": "Positions in Å of the reacting groups and the atoms that hold them, with the vacuum along +z. The minima and saddles are r²SCAN+rVV10's. The slab is periodic in its plane, so two bonded atoms may be printed a cell apart.", "the path's start": "Ge37 1.97 8.09 14.09; Ge39 4.01 4.57 14.10; Ge40 6.02 8.10 14.10; Ge46 4.00 6.91 14.82; Ge72 3.93 6.90 17.31; I73 5.87 5.53 18.40; I76 4.52 2.58 18.71", "the saddle": "Ge37 1.94 8.11 14.07; Ge39 4.02 4.67 14.17; Ge40 6.03 8.10 14.08; Ge46 3.98 7.04 14.93; Ge72 3.75 8.61 17.43; I73 5.63 7.49 18.98; I76 3.96 5.10 17.71", "the path's end": "Ge37 1.97 8.09 14.04; Ge39 4.01 4.58 14.05; Ge40 6.04 8.10 14.04; Ge46 4.01 6.93 14.71; Ge72 2.68 9.28 18.95; I73 3.30 8.28 21.22; I76 4.03 6.87 17.32"}, "notes_on_the_results": {"doubts": ["By the path's end, Ge46–Ge72 parted too. The search didn't ask for that, and the energies include it.", "Another proposed path, which might be lower, came to nothing in DFT. It reacted in another way first."]}, "run_times": ["relaxations with the learned potential PET-MAD and D3(BJ) (75 atoms): 30 s on 8 vCPUs (Intel Xeon).", "r²SCAN+rVV10 relaxation, with the learned potential PET-MAD choosing the steps, 11 runs (71 to 76 atoms): 128 to 5,296 s each on 16 vCPUs (AMD EPYC, Intel Xeon, Intel Xeon 6975P-C).", "r²SCAN+rVV10 single point, with a search for lower electronic states, 17 runs (71 to 76 atoms): 151 to 739 s each on 16 vCPUs (AMD EPYC, AMD EPYC 9755, Intel Xeon, Intel Xeon 6975P-C).", "search for the step's paths with the learned potential PET-MAD and D3(BJ), 2 runs (76 atoms): 1,884 to 4,404 s each on 16 vCPUs (AMD EPYC).", "starts for a second search with the learned potential PET-MAD and D3(BJ), 2 runs (76 atoms): 115 to 125 s each on 8 vCPUs (AMD EPYC, Intel Xeon).", "searches for saddles and their ends with a learned potential, and not DFT, 2 runs (76 atoms): 25 to 45 s each on one shared H100.", "single points on a second search's paths with the learned potential PET-MAD and D3(BJ), 2 runs (76 atoms): 38 to 75 s each on 4 vCPUs (AMD EPYC).", "r²SCAN+rVV10 relaxation of a molecule in the DFT code, with the learned potential PET-MAD choosing the steps, 4 runs (1 to 5 atoms): 26 to 49 s each on 8 vCPUs (AMD EPYC, AMD EPYC 9755, Intel Xeon).", "r²SCAN+rVV10 single point of a molecule in the DFT code, with a search for lower electronic states, 4 runs (1 to 5 atoms): 28 to 74 s each on 8 vCPUs (AMD EPYC, AMD EPYC 9755, Intel Xeon).", "r²SCAN+rVV10 search for saddles and their ends in the DFT code, with the learned potential PET-MAD choosing the steps, 2 runs (76 atoms): 4,970 to 7,341 s each on 16 vCPUs (AMD EPYC).", "search for the lowest product with the learned potential PET-MAD and D3(BJ) (76 atoms): 79 s on 16 vCPUs (AMD EPYC).", "first guesses at the step's saddles with the learned potential PET-MAD and D3(BJ) (76 atoms): 92 s on 16 vCPUs (AMD EPYC).", "relaxations with a learned potential, and not DFT (71 atoms): 4 s on one shared H100.", "checks of the proposed structures with the learned potential PET-MAD and D3(BJ) (76 atoms): 22 s on 8 vCPUs (Intel Xeon).", "rev-vdW-DF2 single point of a molecule in the DFT code, with a search for lower electronic states, 2 runs (1 to 5 atoms): 21 to 57 s each on 8 vCPUs (AMD EPYC, AMD EPYC 9755).", "RPBE single point of a molecule in the DFT code, with a search for lower electronic states, 2 runs (1 to 5 atoms): 13 to 26 s each on 8 vCPUs (AMD EPYC, AMD EPYC 9755).", "HSE06-D3(BJ) single point of a molecule in the DFT code, with a search for lower electronic states, 2 runs (1 to 5 atoms): 38 to 60 s each on 8 vCPUs (AMD EPYC, AMD EPYC 9755).", "rev-vdW-DF2 single point, with a search for lower electronic states, 4 runs (71 to 76 atoms): 119 to 466 s each on 16 vCPUs (AMD EPYC, AMD EPYC 9755, Intel Xeon).", "RPBE single point, with a search for lower electronic states, 4 runs (71 to 76 atoms): 90 to 382 s each on 16 vCPUs (AMD EPYC 9755, Intel Xeon).", "HSE06-D3(BJ) single point, with a search for lower electronic states, 4 runs (71 to 76 atoms): 21 to 28 s each on one H100.", "r²SCAN+rVV10 force constants by finite differences in the DFT code, 10 runs (71 to 76 atoms): 1,266 to 6,299 s each on 16 vCPUs (AMD EPYC 9755, Intel Xeon 6975P-C, Intel Xeon Platinum 8259CL).", "r²SCAN+rVV10 force constants by finite differences in the DFT code, 2 runs (1 to 5 atoms): 93 to 137 s each on 8 vCPUs (AMD EPYC, AMD EPYC 9755).", "rev-vdW-DF2 single points on 3 structures in the DFT code, with a search for lower electronic states (76 atoms): 1,436 s on 16 vCPUs (AMD EPYC 9755).", "RPBE single points on 3 structures in the DFT code, with a search for lower electronic states (76 atoms): 1,162 s on 16 vCPUs (AMD EPYC 9755).", "HSE06-D3(BJ) single points on 3 structures in the DFT code, with a search for lower electronic states (76 atoms): 69 s on one H100.", "single points of a molecule or a capped cluster in HSE06-D3(BJ), ωB97M-V, r²SCAN+rVV10, in a triple-zeta basis, in the DFT code, 2 runs (1 to 22 atoms): 7 to 61 s each on 8 vCPUs (AMD EPYC, AMD EPYC 9755).", "single points of a molecule or a capped cluster in HSE06-D3(BJ), ωB97M-V, r²SCAN+rVV10, in a triple-zeta basis, in the DFT code, 2 runs (23 atoms): 74 to 175 s each on 16 vCPUs (AMD EPYC 9755).", "search for open lines to the bond with the learned potential PET-MAD and D3(BJ) (76 atoms): 426 s on 16 vCPUs (AMD EPYC).", "r²SCAN+rVV10 search for a direct attack in the DFT code, with the learned potential PET-MAD choosing the steps, 5 runs (76 atoms): 2,139 to 6,420 s each on 16 vCPUs (AMD EPYC, Intel Xeon).", "rev-vdW-DF2 single points on 4 structures in the DFT code, with a search for lower electronic states (76 atoms): 1,308 s on 16 vCPUs (AMD EPYC 9755).", "RPBE single points on 4 structures in the DFT code, with a search for lower electronic states (76 atoms): 1,445 s on 16 vCPUs (AMD EPYC 9755).", "HSE06-D3(BJ) single points on 4 structures in the DFT code, with a search for lower electronic states (76 atoms): 186 s on one H100."]}